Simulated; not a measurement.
{"formula": "SrMg9Al2", "space_group": "I4_1/amd", "property": "surface energy and work function", "of": {"face": "(1 0 0)", "terminations": ["SrMgAl, with 2 Mg at 1.50 Å beneath it as cut", "2 Mg, with 2 Mg at 0.94 Å and Al at 1.54 Å beneath it as cut"]}, "method": {"name": "r²SCAN on a slab", "program": "dft", "known_error": "In our r²SCAN tests, work functions were 0.2 eV too low on average and up to 0.7 (37 faces of 16 crystals), and five elements' mean surface energies within 21% of measurement; compounds' are untested."}, "notes": ["The surface stress is rough: in our test on one face of a metal, it went from 0.8 to 1.9 N/m with the mesh and the thickness.", "The slab's two sides differ, so its energy and stress are their means, and any pair of numbers is in the order of the terminations.", "The slab is bare and stoichiometric. A learned potential (PET-OMat) chose its cut and starting positions, from which r²SCAN relaxed it, with its middle held. A reconstruction may have been missed, and no other thickness was tried."], "structure": {"origin_choice": 2, "cell": {"a": 12.123, "c": 7.771}, "sites": [["Sr", "4a", 0, 0.75, 0.125], ["Mg", "4b", 0, 0.25, 0.375], ["Mg", "32i", 0.1233, 0.049, 0.1848], ["Al", "8d", 0, 0, 0.5]], "relaxed_in": "r²SCAN", "starting_structure": "a calculated one from the Alexandria database", "slab": {"atoms": 48, "thickness_A": 12.1, "surface_cell": {"a": 7.77, "b": 12.12, "gamma": 90.0}}}, "values": {"mean_surface_energy_J_per_m2": 0.74, "work_function_eV": [3.28, 3.52], "mean_tensile_surface_stress_averaged_over_directions_N_per_m": 0.8, "outer_atoms_move_out_from_slab_middle_A": [{"Sr": -0.24, "Mg": -0.13, "Al": 0.04}, {"Mg": 0.0}]}, "ground_state": {"method": "r²SCAN", "program": "dft", "energy_above_hull_meV_per_atom": 18, "magnetic_order": "none"}, "notes_on_the_results": {"notes": ["The cut breaks 17.0 Sr–Mg (3.74 to 3.95 Å), 12.7 Mg–Mg (2.99 to 3.22 Å) and 10.6 Mg–Al (2.93 to 3.18 Å) bonds per nm², for the two new faces together.", "Another cut of this face gives 0.78 J/m²."]}, "run_times": {"this_property": ["The learned potential PET-OMat, first guess at the structure, which DFT may not use (24 atoms): 11 s on 4 vCPUs (AMD EPYC).", "The learned potential PET-OMat, screening and relaxations of candidate slabs, 3 runs (at most 112 atoms): from 2.1 min (1 face) to 7.7 min (13 faces) on 16 vCPUs (AMD EPYC), summing to 12 min.", "r²SCAN relaxation in a fixed cell, 7 runs (cell with vacuum): from 58 s (48 atoms, 16 k-points, 4 steps) to 5.2 min (96 atoms, 15 k-points, 5 steps) on 16 vCPUs (Intel Xeon), summing to 17 min.", "r²SCAN single point, 12 runs: from 48 s (24 atoms, 385 k-points) to 5.4 min (96 atoms, 28 k-points, cell with vacuum) on 16 vCPUs, summing to 29 min.", "Together these used 15 vCPU-hours.", "These runs were for 7 cuts of its faces together."]}}